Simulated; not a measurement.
{"formula": "CaNiOTe", "space_group": "P2_1/m", "property": "lattice thermal conductivity", "of": {"temperature_K": 300}, "method": {"name": "harmonic phonons by finite displacements in r²SCAN", "program": "Our DFT code for the forces and phonopy 4.13 for the interpolation, with our own scripts for the force constants and sums", "known_error": "In our tests of r²SCAN, 11 of 136 crystals with a measured structure had an imaginary mode, and in 7 crystals whose lowest mode was at 20i to 73i cm⁻¹, VASP's lay within 9 cm⁻¹ of it."}, "notes": ["The values leave out spin–orbit coupling.", "The remaining notes are on the crystal's structure and ground state.", "r²SCAN can choose the wrong magnetic order, or give one to a crystal that really has none."], "caution": "Some of these results are doubtful; see the notes after them.", "structure": {"cell": {"a": 4.052, "b": 4.509, "c": 8.083, "beta": 90}, "sites": [["Ca", "2e", 0.2486, 0.25, 0.4464], ["Ni", "2e", 0.7269, 0.25, 0.8254], ["O", "2e", 0.7485, 0.25, 0.5838], ["Te", "2e", 0.7444, 0.25, 0.1407]], "relaxed_in": "r²SCAN", "starting_structure": "a calculated one from the Open Quantum Materials Database"}, "values": {"conductivity_W_per_m_K": null}, "ground_state": {"method": "r²SCAN", "program": "our DFT code", "energy_above_hull_meV_per_atom": 198, "magnetic_order": "antiferromagnetic"}, "notes_on_the_results": {"notes": ["No conductivity was calculated, since the Boltzmann equation needs every phonon to be real.", "There are imaginary modes at 4 of the 8 wavevectors that were calculated. The lowest calculated mode is 55i cm⁻¹ at Γ. It has 52% of its kinetic energy on Ni and 42% on Te, and moves the atoms mostly along b. Ni moves furthest. So the crystal would distort at 0 K, unless zero-point motion prevents it. Heat can make such a structure stable, which harmonic phonons can't show.", "The remaining notes are on the crystal's structure and ground state.", "The crystal's relaxation began in space group P4/nmm with 8 atoms in the primitive cell, and didn't keep that symmetry.", "Without a U, the gap in r²SCAN of a compound with moments on an open d shell can be several times too narrow."]}, "run_times": {"this_property": ["Our DFT code, r²SCAN single point, 65 runs (spin-polarised): from 31 s (16 atoms, 192 k-points) to 2.0 min (32 atoms, 96 k-points) on 16 vCPUs (AMD EPYC), summing to 78 min.", "Our DFT code, PBEsol+U single point, 4 runs (16 atoms, spin-polarised): from 9 s (16 k-points, light settings) to 90 s (36 k-points) on 4 vCPUs (AMD EPYC), summing to 2.2 min.", "Our DFT code, PBEsol+U single point, 2 runs (16 atoms, spin-polarised): 14 s (140 k-points) and 15 s (128 k-points) on 16 vCPUs (AMD EPYC).", "Our DFT code, PBEsol+U search for the lowest filling of the orbitals, 2 runs (16 atoms, 12 k-points, spin-polarised, light settings): 10 to 56 s each on 4 vCPUs (AMD EPYC).", "Our DFT code, PBEsol+U relaxation (16 atoms, 64 k-points, spin-polarised, 5 steps): 26 s on 16 vCPUs (AMD EPYC).", "Our DFT code, PBEsol+U single point with band energies, 3 runs (16 atoms, 140 k-points, spin-polarised): from 20 s (bands at 30 k-points) to 53 s (bands at 137 k-points) on 16 vCPUs (AMD EPYC), summing to 96 s.", "Our DFT code, PBEsol+U DFPT permittivity and Born charges with their ground state (16 atoms, 140 k-points, 360-point k-mesh for the density and further k-points of its own for the field's response, spin-polarised): 8.3 min on 32 vCPUs (AMD EPYC).", "phonopy, phonon spectrum and thermal properties from given force constants (8 atoms): 2 s on 4 vCPUs (AMD EPYC).", "phonopy, phonon density of states from given force constants (8 atoms): 2 s on 4 vCPUs (AMD EPYC).", "Together these used 26 vCPU-hours."]}}